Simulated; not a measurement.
{"formula": "Rb3KPo2", "space_group": "P-4m2", "property": "electric field gradients and quadrupole couplings", "method": {"name": "r²SCAN+rVV10", "program": "dft", "known_error": "In our tests on 74 crystals, 83 quadrupole couplings of various elements lay typically 10% from the measured ones, and within 25% four times in five, though small ones can be far off."}, "notes": ["The gradients are for atoms at rest. Vzz is the tensor's principal value of largest size. A coupling is the size of eQVzz/h, for the isotope's tabulated quadrupole moment Q (Stone, IAEA, INDC(NDS)-0833, 2021). A site's number counts its element's sites in the structure's order.", "Spin–orbit coupling is left out, which can move the gradients at and beside Po. In our tests it moved some heavy elements' by next to nothing, and Bi's in Bi₂Se₃ by over half.", "We haven't compared a gradient at Po with measurement, so the known error doesn't cover it.", "The remaining notes are on the crystal's structure and ground state.", "Nearly all the compounds of Po from which the hull is built are copies of like elements' compounds, so a missing competing phase is likelier than usual.", "Without spin–orbit coupling, the gap in r²SCAN+rVV10 of a compound of Pb, Bi or Po can be far wider than the real one, as it is in PbTe and Bi₂Te₃.", "With spin–orbit coupling a gap in r²SCAN+rVV10 is usually too narrow, so it needn't be nearer the real one than the gap without."], "caution": "Some of these results are doubtful; see the notes after them.", "values": {"sites": {"Rb1": {"Vzz_1e21_V_per_m2": -0.49, "asymmetry": 0.0, "isotope": "87Rb", "quadrupole_coupling_size_MHz": 1.59, "highest_NQR_line_MHz": 0.795}, "Rb2": {"Vzz_1e21_V_per_m2": -0.32, "asymmetry": 0.0, "isotope": "87Rb", "quadrupole_coupling_size_MHz": 1.02, "highest_NQR_line_MHz": 0.51}, "Rb3": {"Vzz_1e21_V_per_m2": 0.52, "asymmetry": 0.0, "isotope": "87Rb", "quadrupole_coupling_size_MHz": 1.67, "highest_NQR_line_MHz": 0.836}, "K": {"Vzz_1e21_V_per_m2": 0.129, "asymmetry": 0.0, "Vzz_axis": "along c", "isotope": "39K", "quadrupole_coupling_size_MHz": 0.188, "highest_NQR_line_MHz": 0.094}, "Po": {"Vzz_1e21_V_per_m2": 5.36, "asymmetry": 0.99}}}, "structure": {"cell": {"a": 6.06, "c": 8.567}, "sites": [["Rb", "1a", 0, 0, 0], ["Rb", "1b", 0.5, 0.5, 0], ["Rb", "1c", 0.5, 0.5, 0.5], ["K", "1d", 0, 0, 0.5], ["Po", "2g", 0, 0.5, 0.2557]], "relaxed_in": "r²SCAN+rVV10", "starting_structure": "a guess, made by putting other elements into another crystal's structure, with its cell estimated from like compounds, by learned potentials and a fit to DFT's volumes"}, "ground_state": {"method": "r²SCAN+rVV10", "program": "dft", "energy_above_hull_meV_per_atom": 24, "magnetic_order": "none"}, "notes_on_the_results": {"notes": ["Where the asymmetry is near 1, Vzz's sign and axis say little."]}, "run_times": {"this_property": ["r²SCAN+rVV10 single point with electric field gradients (6 atoms, 108 k-points): 26 s on 4 vCPUs (Intel Xeon)."]}}